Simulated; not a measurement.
{"series": "A molecule breaks one of a surface atom's bonds (the etchant: HF; the proton's relay: H₂O; the surface: α-cristobalite SiO₂(101) with 4.9 single silanols per nm²; the site: 1; the bond: to *O (a back bond); the atom's end groups: F; the atom's bonds to the solid: 3)", "what_changes": "the strain, in %", "about": "These values are gathered from the members' own records, and the series may have further members that aren't given here. A pair of members is compared in the methods that have both. The methods disagree on it if two put it in opposite orders, each by more than any stated margin, and it's otherwise too close to tell if one is within that margin. Signs are counted likewise. A percentage is null where the mean size is within the margin. Agreement between methods doesn't show that they're right.", "quantities": [{"quantity": "the barrier from the lowest earlier minimum on the surface to the saddle, in eV", "methods_and_checks": ["Plane-wave PAW DFT on slabs in VASP 6.6.1, with no zero-point terms. A learned potential proposed the structures, r²SCAN+rVV10 converged them, and any other method is a single point on those. Where 17 saddles from the same search were set against experiments, mostly for small molecules on silicon and metals, r²SCAN+rVV10's energy from the gas was off by 0.38 eV on average (70% of their mean size), and too low in 16. Against seven measured activation energies of eliminations from silanes, halodisilanes and germanes in the gas, r²SCAN+rVV10 with zero-point terms was off by 0.18 eV on average (8%), and missed our mark on the changes between like reactions (0.28 eV off, or about 100% of their mean size). On those molecules ωB97M-V (7%) and CCSD(T) (5%) met our marks. The highest step of one atom's removal didn't predict the measured activation energies of eight whole etches of Si and SiO₂, and missed our mark. Three of those, all by halogens or their atoms, had a stage for which no path to a stable product was found, and the other five were off by 0.8 eV on average (about 80%). These checks, and any counts of repeated searches, are from calculations in our DFT code, another code. The quickest 26 of 28 steps that were searched afresh in both codes had the same sort of outcome, though in one a search found only a part of the path. Their r²SCAN+rVV10 barriers and other energies differed by a mean 0.018 eV (under 2%), and by at most 0.05 eV but for two reaction energies (0.13 and 0.28 eV), whose searches probably found different products. The other 2 weren't compared. RPBE has no dispersion term, so can put a state that dispersion binds, as it does a large adsorbed molecule, far too high. The methods' agreement is therefore also counted without it. A value “on a cluster” is a hybrid's on the slab, corrected to the named method on a cluster that is cut from it, and so isn't independent of that hybrid's."], "members": [{"member": "-4", "r²SCAN+rVV10": 1.32, "CCSD(T) on a cluster": 1.58, "HSE06-D3(BJ)": 1.53, "rev-vdW-DF2": 1.38, "RPBE": 1.82, "ωB97M-V on a cluster": 1.47}, {"member": "-2", "r²SCAN+rVV10": 1.3, "CCSD(T) on a cluster": 1.53, "HSE06-D3(BJ)": 1.47, "rev-vdW-DF2": 1.33, "RPBE": 1.72, "ωB97M-V on a cluster": 1.41}, {"member": "2", "note": "Its own record lists a doubt.", "r²SCAN+rVV10": 1.14, "CCSD(T) on a cluster": 1.38, "HSE06-D3(BJ)": 1.32, "rev-vdW-DF2": 1.16, "RPBE": 1.49, "ωB97M-V on a cluster": 1.25}], "agreement": {"margin": 0.03, "all methods but CCSD(T) on a cluster and RPBE and ωB97M-V on a cluster": {"on_each_member's_sign": {"agree": 3, "disagree": 0}, "on_each_pair's_order": {"agree": 2, "disagree": 0, "too_close_to_tell": 1}}, "all methods": {"on_each_member's_sign": {"agree": 3, "disagree": 0}, "on_each_pair's_order": {"agree": 2, "disagree": 0, "too_close_to_tell": 1}}, "HSE06-D3(BJ) against r²SCAN+rVV10": {"on_each_member's_sign": {"agree": 3, "disagree": 0}, "on_each_pair's_order": {"agree": 2, "disagree": 0, "too_close_to_tell": 1}, "mean_difference": 0.187, "mean_absolute_difference_as_percent_of_the_mean_size": 14.9, "mean_absolute_difference_in_changes_between_members_as_percent_of_their_mean_size": 22.2}, "rev-vdW-DF2 against r²SCAN+rVV10": {"on_each_member's_sign": {"agree": 3, "disagree": 0}, "on_each_pair's_order": {"agree": 2, "disagree": 0, "too_close_to_tell": 1}, "mean_difference": 0.0367, "mean_absolute_difference_as_percent_of_the_mean_size": 2.9, "mean_absolute_difference_in_changes_between_members_as_percent_of_their_mean_size": 22.2}, "CCSD(T) on a cluster against r²SCAN+rVV10": {"on_each_member's_sign": {"agree": 3, "disagree": 0}, "on_each_pair's_order": {"agree": 2, "disagree": 0, "too_close_to_tell": 1}, "mean_difference": 0.243, "mean_absolute_difference_as_percent_of_the_mean_size": 19.4, "mean_absolute_difference_in_changes_between_members_as_percent_of_their_mean_size": 16.7}, "RPBE against r²SCAN+rVV10": {"on_each_member's_sign": {"agree": 3, "disagree": 0}, "on_each_pair's_order": {"agree": 2, "disagree": 0, "too_close_to_tell": 1}, "mean_difference": 0.423, "mean_absolute_difference_as_percent_of_the_mean_size": 33.8, "mean_absolute_difference_in_changes_between_members_as_percent_of_their_mean_size": 83.3}, "ωB97M-V on a cluster against r²SCAN+rVV10": {"on_each_member's_sign": {"agree": 3, "disagree": 0}, "on_each_pair's_order": {"agree": 2, "disagree": 0, "too_close_to_tell": 1}, "mean_difference": 0.123, "mean_absolute_difference_as_percent_of_the_mean_size": 9.8, "mean_absolute_difference_in_changes_between_members_as_percent_of_their_mean_size": 22.2}}}, {"quantity": "the largest rise on the whole way from the reactants to the products, any desorption included, in eV", "methods_and_checks": ["Plane-wave PAW DFT on slabs in VASP 6.6.1, with no zero-point terms. A learned potential proposed the structures, r²SCAN+rVV10 converged them, and any other method is a single point on those. Where 17 saddles from the same search were set against experiments, mostly for small molecules on silicon and metals, r²SCAN+rVV10's energy from the gas was off by 0.38 eV on average (70% of their mean size), and too low in 16. Against seven measured activation energies of eliminations from silanes, halodisilanes and germanes in the gas, r²SCAN+rVV10 with zero-point terms was off by 0.18 eV on average (8%), and missed our mark on the changes between like reactions (0.28 eV off, or about 100% of their mean size). On those molecules ωB97M-V (7%) and CCSD(T) (5%) met our marks. The highest step of one atom's removal didn't predict the measured activation energies of eight whole etches of Si and SiO₂, and missed our mark. Three of those, all by halogens or their atoms, had a stage for which no path to a stable product was found, and the other five were off by 0.8 eV on average (about 80%). These checks, and any counts of repeated searches, are from calculations in our DFT code, another code. The quickest 26 of 28 steps that were searched afresh in both codes had the same sort of outcome, though in one a search found only a part of the path. Their r²SCAN+rVV10 barriers and other energies differed by a mean 0.018 eV (under 2%), and by at most 0.05 eV but for two reaction energies (0.13 and 0.28 eV), whose searches probably found different products. The other 2 weren't compared. RPBE has no dispersion term, so can put a state that dispersion binds, as it does a large adsorbed molecule, far too high. The methods' agreement is therefore also counted without it. A value “on a cluster” is a hybrid's on the slab, corrected to the named method on a cluster that is cut from it, and so isn't independent of that hybrid's."], "members": [{"member": "-4", "note": "It includes the relay's own desorption. In r²SCAN+rVV10 its surface after the step lies 0.67 eV above the lowest product found, so a better way to the gas may need up to that much less.", "r²SCAN+rVV10": 1.46, "CCSD(T) on a cluster": 1.58, "HSE06-D3(BJ)": 1.53, "rev-vdW-DF2": 1.45, "RPBE": 1.82, "ωB97M-V on a cluster": 1.47}, {"member": "-2", "note": "It includes the relay's own desorption. In r²SCAN+rVV10 its surface after the step lies 0.70 eV above the lowest product found, so a better way to the gas may need up to that much less.", "r²SCAN+rVV10": 1.56, "CCSD(T) on a cluster": 1.53, "HSE06-D3(BJ)": 1.6, "rev-vdW-DF2": 1.57, "RPBE": 1.72, "ωB97M-V on a cluster": 1.48}, {"member": "2", "note": "Its own record lists a doubt. It includes the relay's own desorption. In r²SCAN+rVV10 its surface after the step lies 0.28 eV above the lowest product found, so a better way to the gas may need up to that much less.", "r²SCAN+rVV10": 1.18, "CCSD(T) on a cluster": 1.38, "HSE06-D3(BJ)": 1.32, "rev-vdW-DF2": 1.27, "RPBE": 1.49, "ωB97M-V on a cluster": 1.25}], "agreement": {"margin": 0.03, "all methods but CCSD(T) on a cluster and RPBE and ωB97M-V on a cluster": {"on_each_member's_sign": {"agree": 3, "disagree": 0}, "on_each_pair's_order": {"agree": 3, "disagree": 0}}, "all methods": {"on_each_member's_sign": {"agree": 3, "disagree": 0}, "on_each_pair's_order": {"agree": 2, "disagree": 1}}, "HSE06-D3(BJ) against r²SCAN+rVV10": {"on_each_member's_sign": {"agree": 3, "disagree": 0}, "on_each_pair's_order": {"agree": 3, "disagree": 0}, "mean_difference": 0.0833, "mean_absolute_difference_as_percent_of_the_mean_size": 6.0, "mean_absolute_difference_in_changes_between_members_as_percent_of_their_mean_size": 26.3}, "rev-vdW-DF2 against r²SCAN+rVV10": {"on_each_member's_sign": {"agree": 3, "disagree": 0}, "on_each_pair's_order": {"agree": 3, "disagree": 0}, "mean_difference": 0.03, "mean_absolute_difference_as_percent_of_the_mean_size": 2.6, "mean_absolute_difference_in_changes_between_members_as_percent_of_their_mean_size": 26.3}, "CCSD(T) on a cluster against r²SCAN+rVV10": {"on_each_member's_sign": {"agree": 3, "disagree": 0}, "on_each_pair's_order": {"agree": 2, "disagree": 1}, "mean_difference": 0.0967, "mean_absolute_difference_as_percent_of_the_mean_size": 8.3, "mean_absolute_difference_in_changes_between_members_as_percent_of_their_mean_size": 60.5}, "RPBE against r²SCAN+rVV10": {"on_each_member's_sign": {"agree": 3, "disagree": 0}, "on_each_pair's_order": {"agree": 2, "disagree": 1}, "mean_difference": 0.277, "mean_absolute_difference_as_percent_of_the_mean_size": 19.8, "mean_absolute_difference_in_changes_between_members_as_percent_of_their_mean_size": 52.6}, "ωB97M-V on a cluster against r²SCAN+rVV10": {"on_each_member's_sign": {"agree": 3, "disagree": 0}, "on_each_pair's_order": {"agree": 2, "disagree": 0, "too_close_to_tell": 1}, "mean_difference": 0.0, "mean_absolute_difference_as_percent_of_the_mean_size": 3.8, "mean_absolute_difference_in_changes_between_members_as_percent_of_their_mean_size": 39.5}}}, {"quantity": "the saddle's energy from the gas, in eV", "methods_and_checks": ["Plane-wave PAW DFT on slabs in VASP 6.6.1, with no zero-point terms. A learned potential proposed the structures, r²SCAN+rVV10 converged them, and any other method is a single point on those. Where 17 saddles from the same search were set against experiments, mostly for small molecules on silicon and metals, r²SCAN+rVV10's energy from the gas was off by 0.38 eV on average (70% of their mean size), and too low in 16. Against seven measured activation energies of eliminations from silanes, halodisilanes and germanes in the gas, r²SCAN+rVV10 with zero-point terms was off by 0.18 eV on average (8%), and missed our mark on the changes between like reactions (0.28 eV off, or about 100% of their mean size). On those molecules ωB97M-V (7%) and CCSD(T) (5%) met our marks. The highest step of one atom's removal didn't predict the measured activation energies of eight whole etches of Si and SiO₂, and missed our mark. Three of those, all by halogens or their atoms, had a stage for which no path to a stable product was found, and the other five were off by 0.8 eV on average (about 80%). These checks, and any counts of repeated searches, are from calculations in our DFT code, another code. The quickest 26 of 28 steps that were searched afresh in both codes had the same sort of outcome, though in one a search found only a part of the path. Their r²SCAN+rVV10 barriers and other energies differed by a mean 0.018 eV (under 2%), and by at most 0.05 eV but for two reaction energies (0.13 and 0.28 eV), whose searches probably found different products. The other 2 weren't compared. RPBE has no dispersion term, so can put a state that dispersion binds, as it does a large adsorbed molecule, far too high. The methods' agreement is therefore also counted without it. A value “on a cluster” is a hybrid's on the slab, corrected to the named method on a cluster that is cut from it, and so isn't independent of that hybrid's."], "members": [{"member": "-4", "r²SCAN+rVV10": 0.01, "CCSD(T) on a cluster": 0.48, "HSE06-D3(BJ)": 0.31, "rev-vdW-DF2": 0.16, "RPBE": 1.14, "ωB97M-V on a cluster": 0.32}, {"member": "-2", "r²SCAN+rVV10": -0.05, "CCSD(T) on a cluster": 0.38, "HSE06-D3(BJ)": 0.21, "rev-vdW-DF2": 0.07, "RPBE": 1.01, "ωB97M-V on a cluster": 0.22}, {"member": "2", "note": "Its own record lists a doubt.", "r²SCAN+rVV10": -0.21, "CCSD(T) on a cluster": 0.2, "HSE06-D3(BJ)": 0.03, "rev-vdW-DF2": -0.09, "RPBE": 0.73, "ωB97M-V on a cluster": 0.02}], "agreement": {"margin": 0.03, "all methods but CCSD(T) on a cluster and RPBE and ωB97M-V on a cluster": {"on_each_member's_sign": {"agree": 0, "disagree": 1, "too_close_to_tell": 2}, "on_each_pair's_order": {"agree": 3, "disagree": 0}}, "all methods": {"on_each_member's_sign": {"agree": 0, "disagree": 2, "too_close_to_tell": 1}, "on_each_pair's_order": {"agree": 3, "disagree": 0}}, "HSE06-D3(BJ) against r²SCAN+rVV10": {"on_each_member's_sign": {"agree": 0, "disagree": 1, "too_close_to_tell": 2}, "on_each_pair's_order": {"agree": 3, "disagree": 0}, "mean_difference": 0.267, "mean_absolute_difference_as_percent_of_the_mean_size": 296.3, "mean_absolute_difference_in_changes_between_members_as_percent_of_their_mean_size": 27.3}, "rev-vdW-DF2 against r²SCAN+rVV10": {"on_each_member's_sign": {"agree": 1, "disagree": 1, "too_close_to_tell": 1}, "on_each_pair's_order": {"agree": 3, "disagree": 0}, "mean_difference": 0.13, "mean_absolute_difference_as_percent_of_the_mean_size": 144.4, "mean_absolute_difference_in_changes_between_members_as_percent_of_their_mean_size": 13.6}, "CCSD(T) on a cluster against r²SCAN+rVV10": {"on_each_member's_sign": {"agree": 0, "disagree": 2, "too_close_to_tell": 1}, "on_each_pair's_order": {"agree": 3, "disagree": 0}, "mean_difference": 0.437, "mean_absolute_difference_as_percent_of_the_mean_size": 485.2, "mean_absolute_difference_in_changes_between_members_as_percent_of_their_mean_size": 27.3}, "RPBE against r²SCAN+rVV10": {"on_each_member's_sign": {"agree": 0, "disagree": 2, "too_close_to_tell": 1}, "on_each_pair's_order": {"agree": 3, "disagree": 0}, "mean_difference": 1.04, "mean_absolute_difference_as_percent_of_the_mean_size": 1159.3, "mean_absolute_difference_in_changes_between_members_as_percent_of_their_mean_size": 86.4}, "ωB97M-V on a cluster against r²SCAN+rVV10": {"on_each_member's_sign": {"agree": 0, "disagree": 1, "too_close_to_tell": 2}, "on_each_pair's_order": {"agree": 3, "disagree": 0}, "mean_difference": 0.27, "mean_absolute_difference_as_percent_of_the_mean_size": 300.0, "mean_absolute_difference_in_changes_between_members_as_percent_of_their_mean_size": 36.4}}}, {"quantity": "the adsorption energy, in eV", "methods_and_checks": ["Plane-wave PAW DFT on slabs in VASP 6.6.1, with no zero-point terms. A learned potential proposed the structures, r²SCAN+rVV10 converged them, and any other method is a single point on those. Where 17 saddles from the same search were set against experiments, mostly for small molecules on silicon and metals, r²SCAN+rVV10's energy from the gas was off by 0.38 eV on average (70% of their mean size), and too low in 16. Against seven measured activation energies of eliminations from silanes, halodisilanes and germanes in the gas, r²SCAN+rVV10 with zero-point terms was off by 0.18 eV on average (8%), and missed our mark on the changes between like reactions (0.28 eV off, or about 100% of their mean size). On those molecules ωB97M-V (7%) and CCSD(T) (5%) met our marks. The highest step of one atom's removal didn't predict the measured activation energies of eight whole etches of Si and SiO₂, and missed our mark. Three of those, all by halogens or their atoms, had a stage for which no path to a stable product was found, and the other five were off by 0.8 eV on average (about 80%). These checks, and any counts of repeated searches, are from calculations in our DFT code, another code. The quickest 26 of 28 steps that were searched afresh in both codes had the same sort of outcome, though in one a search found only a part of the path. Their r²SCAN+rVV10 barriers and other energies differed by a mean 0.018 eV (under 2%), and by at most 0.05 eV but for two reaction energies (0.13 and 0.28 eV), whose searches probably found different products. The other 2 weren't compared. RPBE has no dispersion term, so can put a state that dispersion binds, as it does a large adsorbed molecule, far too high. The methods' agreement is therefore also counted without it. A value “on a cluster” is a hybrid's on the slab, corrected to the named method on a cluster that is cut from it, and so isn't independent of that hybrid's."], "members": [{"member": "-4", "r²SCAN+rVV10": -1.31, "CCSD(T) on a cluster": -1.1, "HSE06-D3(BJ)": -1.22, "rev-vdW-DF2": -1.21, "RPBE": -0.67, "ωB97M-V on a cluster": -1.15}, {"member": "-2", "r²SCAN+rVV10": -1.35, "CCSD(T) on a cluster": -1.14, "HSE06-D3(BJ)": -1.26, "rev-vdW-DF2": -1.26, "RPBE": -0.71, "ωB97M-V on a cluster": -1.19}, {"member": "2", "note": "Its own record lists a doubt.", "r²SCAN+rVV10": -1.35, "CCSD(T) on a cluster": -1.18, "HSE06-D3(BJ)": -1.28, "rev-vdW-DF2": -1.25, "RPBE": -0.76, "ωB97M-V on a cluster": -1.24}], "agreement": {"margin": 0.03, "all methods but CCSD(T) on a cluster and RPBE and ωB97M-V on a cluster": {"on_each_member's_sign": {"agree": 3, "disagree": 0}, "on_each_pair's_order": {"agree": 2, "disagree": 0, "too_close_to_tell": 1}}, "all methods": {"on_each_member's_sign": {"agree": 3, "disagree": 0}, "on_each_pair's_order": {"agree": 2, "disagree": 0, "too_close_to_tell": 1}}, "HSE06-D3(BJ) against r²SCAN+rVV10": {"on_each_member's_sign": {"agree": 3, "disagree": 0}, "on_each_pair's_order": {"agree": 2, "disagree": 0, "too_close_to_tell": 1}, "mean_difference": 0.0833, "mean_absolute_difference_as_percent_of_the_mean_size": 6.2, "mean_absolute_difference_in_changes_between_members_as_percent_of_their_mean_size": null}, "rev-vdW-DF2 against r²SCAN+rVV10": {"on_each_member's_sign": {"agree": 3, "disagree": 0}, "on_each_pair's_order": {"agree": 2, "disagree": 0, "too_close_to_tell": 1}, "mean_difference": 0.0967, "mean_absolute_difference_as_percent_of_the_mean_size": 7.2, "mean_absolute_difference_in_changes_between_members_as_percent_of_their_mean_size": null}, "CCSD(T) on a cluster against r²SCAN+rVV10": {"on_each_member's_sign": {"agree": 3, "disagree": 0}, "on_each_pair's_order": {"agree": 2, "disagree": 0, "too_close_to_tell": 1}, "mean_difference": 0.197, "mean_absolute_difference_as_percent_of_the_mean_size": 14.7, "mean_absolute_difference_in_changes_between_members_as_percent_of_their_mean_size": null}, "RPBE against r²SCAN+rVV10": {"on_each_member's_sign": {"agree": 3, "disagree": 0}, "on_each_pair's_order": {"agree": 2, "disagree": 0, "too_close_to_tell": 1}, "mean_difference": 0.623, "mean_absolute_difference_as_percent_of_the_mean_size": 46.6, "mean_absolute_difference_in_changes_between_members_as_percent_of_their_mean_size": null}, "ωB97M-V on a cluster against r²SCAN+rVV10": {"on_each_member's_sign": {"agree": 3, "disagree": 0}, "on_each_pair's_order": {"agree": 2, "disagree": 0, "too_close_to_tell": 1}, "mean_difference": 0.143, "mean_absolute_difference_as_percent_of_the_mean_size": 10.7, "mean_absolute_difference_in_changes_between_members_as_percent_of_their_mean_size": null}}}, {"quantity": "the reaction energy, in eV", "methods_and_checks": ["Plane-wave PAW DFT on slabs in VASP 6.6.1, with no zero-point terms. A learned potential proposed the structures, r²SCAN+rVV10 converged them, and any other method is a single point on those. Where 17 saddles from the same search were set against experiments, mostly for small molecules on silicon and metals, r²SCAN+rVV10's energy from the gas was off by 0.38 eV on average (70% of their mean size), and too low in 16. Against seven measured activation energies of eliminations from silanes, halodisilanes and germanes in the gas, r²SCAN+rVV10 with zero-point terms was off by 0.18 eV on average (8%), and missed our mark on the changes between like reactions (0.28 eV off, or about 100% of their mean size). On those molecules ωB97M-V (7%) and CCSD(T) (5%) met our marks. The highest step of one atom's removal didn't predict the measured activation energies of eight whole etches of Si and SiO₂, and missed our mark. Three of those, all by halogens or their atoms, had a stage for which no path to a stable product was found, and the other five were off by 0.8 eV on average (about 80%). These checks, and any counts of repeated searches, are from calculations in our DFT code, another code. The quickest 26 of 28 steps that were searched afresh in both codes had the same sort of outcome, though in one a search found only a part of the path. Their r²SCAN+rVV10 barriers and other energies differed by a mean 0.018 eV (under 2%), and by at most 0.05 eV but for two reaction energies (0.13 and 0.28 eV), whose searches probably found different products. The other 2 weren't compared. RPBE has no dispersion term, so can put a state that dispersion binds, as it does a large adsorbed molecule, far too high. The methods' agreement is therefore also counted without it. A value “on a cluster” is a hybrid's on the slab, corrected to the named method on a cluster that is cut from it, and so isn't independent of that hybrid's."], "members": [{"member": "-4", "note": "It's to the lowest product found, which is at another bond or site than the path. The path's own is +0.15 eV in r²SCAN+rVV10.", "r²SCAN+rVV10": -0.52, "HSE06-D3(BJ)": -0.37, "rev-vdW-DF2": -0.42, "RPBE": -0.11}, {"member": "-2", "note": "It's to the lowest product found, which is at another bond or site than the path. The path's own is +0.21 eV in r²SCAN+rVV10.", "r²SCAN+rVV10": -0.49, "HSE06-D3(BJ)": -0.32, "rev-vdW-DF2": -0.39, "RPBE": -0.07}, {"member": "2", "note": "Its own record lists a doubt. It's to the lowest product found, which is at another bond or site than the path. The path's own is -0.17 eV in r²SCAN+rVV10.", "r²SCAN+rVV10": -0.45, "HSE06-D3(BJ)": -0.28, "rev-vdW-DF2": -0.34, "RPBE": -0.05}], "agreement": {"margin": 0.03, "all methods but RPBE": {"on_each_member's_sign": {"agree": 3, "disagree": 0}, "on_each_pair's_order": {"agree": 2, "disagree": 0, "too_close_to_tell": 1}}, "all methods": {"on_each_member's_sign": {"agree": 3, "disagree": 0}, "on_each_pair's_order": {"agree": 1, "disagree": 0, "too_close_to_tell": 2}}, "HSE06-D3(BJ) against r²SCAN+rVV10": {"on_each_member's_sign": {"agree": 3, "disagree": 0}, "on_each_pair's_order": {"agree": 2, "disagree": 0, "too_close_to_tell": 1}, "mean_difference": 0.163, "mean_absolute_difference_as_percent_of_the_mean_size": 33.6, "mean_absolute_difference_in_changes_between_members_as_percent_of_their_mean_size": 28.6}, "rev-vdW-DF2 against r²SCAN+rVV10": {"on_each_member's_sign": {"agree": 3, "disagree": 0}, "on_each_pair's_order": {"agree": 2, "disagree": 0, "too_close_to_tell": 1}, "mean_difference": 0.103, "mean_absolute_difference_as_percent_of_the_mean_size": 21.2, "mean_absolute_difference_in_changes_between_members_as_percent_of_their_mean_size": 14.3}, "RPBE against r²SCAN+rVV10": {"on_each_member's_sign": {"agree": 3, "disagree": 0}, "on_each_pair's_order": {"agree": 1, "disagree": 0, "too_close_to_tell": 2}, "mean_difference": 0.41, "mean_absolute_difference_as_percent_of_the_mean_size": 84.2, "mean_absolute_difference_in_changes_between_members_as_percent_of_their_mean_size": 28.6}}}]}